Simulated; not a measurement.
{"formula": "CrF4", "space_group": "P4_2/mnm", "property": "lattice thermal conductivity", "of": {"temperature_K": 600}, "method": {"name": "the phonons' Boltzmann equation with three-phonon, four-phonon and isotope scattering but none by spins, and wave-like tunnelling between branches, on forces from r²SCAN+U+rVV10", "program": "The DFT code, phono3py 4.13 and FourPhonon 1.3, with our own scripts for the force constants", "known_error": "In our tests near 300 K, some in PBEsol, crystals that were too anharmonic for this method or had imaginary modes came out at 0.3 to 4 times the measured value."}, "notes": ["An element's sites are numbered in the order in which the structure lists them.", "Wavevectors q are in the reciprocal axes of the conventional cell.", "The remaining notes are on the crystal's structure and ground state.", "A real form can lie above another if it is made at high pressure or temperature. DFT can also misrank two forms, as r²SCAN puts rutile above anatase, and hcp Co above bcc.", "In our tests on five chlorides and bromides, the gap in r²SCAN with a U was up to 1.5 eV too narrow. We have tested no fluoride, whose gap may be several eV too narrow.", "r²SCAN+U+rVV10 can choose the wrong magnetic order, or give one to a crystal that really has none."], "caution": "Some of these results are doubtful; see the notes after them.", "values": {"conductivity_W_per_m_K": null}, "structure": {"cell": {"a": 7.936, "c": 3.78}, "sites": [["Cr", "4f", 0.1388, 0.1388, 0], ["F", "4g", 0.1029, 0.8971, 0], ["F", "4g", 0.3695, 0.6305, 0], ["F", "8i", 0.1122, 0.3511, 0]], "relaxed_in": "r²SCAN+U+rVV10 (U = 1 eV on Cr)", "starting_structure": "a calculated one from the Materials Project"}, "ground_state": {"method": "r²SCAN+U+rVV10", "program": "dft", "energy_above_hull_meV_per_atom": 10, "magnetic_order": "antiferromagnetic"}, "notes_on_the_results": {"notes": ["The conductivity isn't settled, since at 600 K the calculated widths of its phonons are on average 21.1% of their frequencies, counting none as over 100%, and we trust this perturbation theory only up to 8%. Without four-phonon scattering, whose calculated rates are unsure once they are so high, the mean width would be 9.2%. The fitted force constants give no imaginary phonon.", "Much of the heat would pass by tunnelling between modes, which this method overestimates in a crystal of weakly bound layers, chains or molecules. The solution itself came to 1.42 W/(m K), as a mean over directions. That and the figures below may be far off, and count as no values. In our tests, crystals that were too anharmonic mostly came out at 0.4 to 0.9 times their measured conductivities, but CuI at 4 times. The force constants were fitted to the forces in 32 randomly displaced supercells, with Born charges found by perturbation theory with PBEsol+U, on the crystal as relaxed in that, with a U of 2.8 eV on Cr.", "By direction, the solution came to 0.88 W/(m K) in the plane of a and b, and 2.49 along c. The lowest isn't settled, since much of it is tunnelling between modes, which this method overestimates across weakly bound layers or chains.", "The forces are those of the antiferromagnetic state that was calculated, at 0 K. Its spins or orbitals then have less symmetry than the crystal, so the fit averages the force constants over their domains, and misses the harmonic forces by 1.5%. Heat that the spins carry is left out, and so is their scattering of phonons. That scattering would lower the lattice's part, above all where the spins are disordered. In our test at 300 K, MnF₂, MnO and MnTe, and NiO and Fe₂O₃ with a U, came out at 0.7 to 1.4 times their measured conductivities, but Cr₂O₃ at 3.4 times.", "The heat capacity is 3.23 MJ/(m³ K). In displacements as large as classical thermal motion's, the cubic forces are 25% of the harmonic ones. The strongest bonds set that figure, which says little of a loosely held atom. Over all the modes, most of which carry little heat, the phonons' widths are on average 21.1% of their frequencies, and would be 9.2% without four-phonon scattering. Four-phonon collisions make 33% of the scattering of those that carry the heat.", "Half of the heat is carried by phonons below 182 cm⁻¹, and nine tenths below 578, in a spectrum that reaches 841. Half is carried by free paths of over 0.97 nm, in modes that hold 4.3% of the heat capacity. Half is carried by phonons that are faster than 3.3 km/s, and half by those that live longer than 0.26 ps. These medians follow whichever modes still carry the heat, so more scattering can raise them.", "By frequency, in steps of 100 cm⁻¹ from zero, the shares of the heat are 35, 18, 8, 15, 10, 7 and 6%, with 1% above 700. By branch, counted from the lowest at each wavevector, the first 6 carry 10, 8, 5, 5, 2 and 1%, and the other 54 together 69%.", "These are the 8 modes with the largest shares of the heat on this mesh of 325 wavevectors, each with its number of equivalent wavevectors, its frequency, speed and lifetime, and their joint share: branch 3 at q = (1/5, 0, 0), ×4, 25 cm⁻¹, 2.8 km/s, 5.6 ps, 2.4%; branch 2 at q = (1/5, 0, 0), ×4, 20 cm⁻¹, 2.4 km/s, 7.6 ps, 2.2%; branch 4 at q = (0, 0, 1/13), ×2, 61 cm⁻¹, 8.7 km/s, 1.4 ps, 2.1%; branch 4 at q = (1/5, 0, 1/13), ×8, 65 cm⁻¹, 8.2 km/s, 0.33 ps, 2.1%; branch 1 at q = (1/5, 0, 1/13), ×8, 24 cm⁻¹, 2.2 km/s, 3.9 ps, 1.6%; branch 1 at q = (1/5, 0, 0), ×4, 19 cm⁻¹, 2.2 km/s, 6.3 ps, 1.6%; branch 2 at q = (1/5, 0, 1/13), ×8, 28 cm⁻¹, 2.4 km/s, 3.1 ps, 1.5%; branch 1 at q = (1/5, 1/5, 1/13), ×8, 25 cm⁻¹, 2.0 km/s, 4.6 ps, 1.5%. The modes nearest Γ also stand for the longer waves that the mesh misses, so their shares, and those of the lowest frequencies, depend on the mesh. The four-phonon rates are sampled at random, so the lifetime and share of a mode that is scattered mostly that way can be far off.", "It would be 47% higher without four-phonon scattering, the same with one isotope of each element, and 1% lower by relaxation times, which treat every collision as resisting the flow. Tunnelling between modes gives 44% of it, or 0.63 W/(m K), which is left out of the shares of the heat above. Our own correction for the longest sound waves, which phono3py's mesh samples poorly, gives 4% of the conductivity. In grains of 100 nm, whose walls scatter every phonon, it is 1.39 W/(m K), or 98% as much. Of the heat in those grains, tunnelling aside, half is carried below 186 cm⁻¹ and nine tenths below 581, and the lowest three branches carry 21%. Tunnelling isn't calculated again for the mean values without four-phonon scattering, with one isotope of each element and in grains, but is held at 0.63 W/(m K).", "By the fitted force constants, the lowest optical mode at Γ is 40 cm⁻¹, moving the atoms mostly perpendicular to c, with 50% of its kinetic energy on F (32% on F3 and 16% on F2) and 50% on Cr; and the lowest mode of the waves that double the cell, at R, is 31 cm⁻¹, with 100% of its kinetic energy on F (44% on F2 and 42% on F3). Under 40 cm⁻¹ the fit can be off by tens of cm⁻¹, and can hide a weak instability.", "At 600 K its phonons are strongly damped. Heat then also shifts their frequencies, which is left out, and can change the value by a third or more.", "In its harmonic spectrum, by frozen waves, a mode at Γ or on the zone's boundary is too soft, beside the calculation's noise, to be sure of its frequency or that it's real.", "The remaining notes are on the crystal's structure and ground state.", "The crystal lies 10 meV per atom above another structure of this formula, a measured one (COD 1535142) in space group C2/c."]}, "run_times": {"this_property": ["Drawing of randomly displaced supercells: 3 s on 4 vCPUs (Intel Xeon).", "r²SCAN+U+rVV10 single point, 36 runs (spin-polarised): from 48 s (120 atoms, 4 k-points) to 9.1 min (200 atoms, 2×2×2 k-mesh) on 16 vCPUs, summing to 1.7 h.", "PBEsol+U single point, 2 runs (40 atoms, 3×3×3 k-mesh, spin-polarised): 26 to 27 s each on 4 vCPUs (AMD EPYC).", "PBEsol+U search for the lowest filling of the orbitals (40 atoms, 8 k-points, spin-polarised, light settings): 4.8 min on 4 vCPUs (AMD EPYC).", "PBEsol+U relaxation, 3 runs (40 atoms, spin-polarised): from 16 s (3×3×3 k-mesh, 2 steps) to 46 s (3×3×3 k-mesh, 10 steps) on 16 vCPUs (AMD EPYC), summing to 1.7 min.", "PBEsol+U single point with band energies, 2 runs (40 atoms, 72 k-points, spin-polarised): 46 s (bands at 12 k-points) and 60 s (bands at 29 k-points) on 16 vCPUs (AMD EPYC).", "PBEsol+U DFPT permittivity and Born charges with their ground state (40 atoms, 36 k-points, 4×4×4 k-mesh for the field's response in a reduced basis, spin-polarised): 6.6 min on 32 vCPUs (AMD EPYC).", "phono3py and FourPhonon, phonon Boltzmann transport with three-phonon scattering and randomly sampled four-phonon processes, after a fit of force constants to given forces (20 atoms, 325 three-phonon q-points): 3.0 min on 16 vCPUs (AMD EPYC).", "Together these used 33 vCPU-hours."]}}